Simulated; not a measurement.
{"subject": "A step of wet etching: the Ge–O bond of Ge(GeH₃)(OH)₂–OGeH₃, attacked in water by HF, with 3 further water molecules", "context": "The cluster is a free molecule that stands for one site of germanium's native oxide, with no lattice to hold it. The etchant is met in dilute HF. Clusters and etchants are crossed systematically, so this needn't be a workable etch, and one step's rate isn't a film's etch rate.", "cluster_smiles": "[OH][Ge:1]([OH])([GeH3])[O:2][GeH3]", "etchant_smiles": "[FH:3]", "numbered_atoms": "1 is the centre, 2 leaves it, and 3 or an atom like it attacks. Protons on N, O, S and halogens are free to move, so the names are of the starting forms.", "total_charge": 0, "method": {"search": "A learned potential (OrbMol-v2), with a correction for the solvent that we fitted to DFT, searched at random for the complexes, intermediates and saddles, with protons passing directly or by way of the other molecules. It kept only paths on which the named etchant breaks the named bond, though a water may bind the centre too, and which leave the cluster's other bonds whole. So an attack by another of the molecules, on another bond or on a capping group may be faster. Most of that search ran on a quicker network that we taught to copy the potential, which then refined the lowest. All structures are closed shells, so no path by way of radicals, or of the solid's own electrons and holes, was searched.", "structures_and_vibrations": "B3LYP-D4 in PySCF, in a C-PCM continuum of water with SMD's radii (but at least 2 Å for metals), then converged the lowest candidates, followed each saddle downhill to both its ends by relaxations in short steps, and gave the vibrations, by differences of its forces. Its basis is def2-SVP on H to F, and def2-TZVP on heavier atoms without the main groups' f functions, with diffuse functions on N, chalcogens and halogens. Every structure, vibration and energy here is from DFT or beyond. ", "energies": "Final energies are single points by PySCF, in the def2-TZVPD basis with density fitting, in SMD's continuum of water at 25 °C, with SMD18's radii for Br and I and at least 2 Å for each metal. Elements past Kr have def2's scalar-relativistic core potentials, and there is no other relativity, no spin–orbit coupling and no counterpoise correction. The second continuum is C-PCM, with 1.2 times the van der Waals radii (1.32 Å for H, and at least 2.4 Å for metals) and no surface tensions. The values in a vacuum are on the same structures. There most ions with two or more negative charges don't bind their last electrons, which only the basis holds in. CCSD(T) is a composite estimate of its basis limit in a vacuum, with ωB97M-V's solvation energy added: Hartree–Fock in quadruple zeta, MP2's correlation extrapolated from triple and quadruple zeta (both by PySCF), and Psi4's DLPNO-CCSD(T) less its local MP2 in triple zeta, with its normal cut-offs, but for a tight one on pairs and looser ones on triples. The bases are jun-cc-pV(n+d)Z for H, B to F and Al to Cl, cc-pwCVnZ for the d block, and aug-cc-pwCVnZ less its highest diffuse shell for the heavier p block, with core potentials from Cu on. The d block's outer cores and the heavier p block's d shells are correlated, and other cores are frozen. On 14 small reactions of ours, the local approximation was 0.014 eV (0.6% of their mean size) from canonical CCSD(T) on average, and at most 0.04 eV (3%), and bound every complex a little too weakly.", "charges_and_bond_orders": "Charges, Wiberg's bond orders (both in intrinsic atomic orbitals) and frontier levels are ωB97M-V's in SMD. Atoms are numbered by their lines in that point's own structure, and angles are in degrees.", "free_energies": "A free energy adds to each method's energy the zero-point and thermal terms of a rigid rotor and harmonic oscillator, with Grimme's free-rotor entropy for soft modes, at 1 mol/L. Each state is the lowest arrangement that was found for it, with no symmetry number or entropy of conformers, so values are for one bond. Changes of conformer and of hydrogen bonds, the moves of protons away from an intermediate's centre or within the reactants' and products' complexes, and a metal's uptake of water are all taken to be fast.", "barriers_and_rates": "The barrier is the largest rise in free energy along the path, from the separate reactants, their complex, or any intermediate that is reached before that rise's top. B3LYP-D4, with estimated thermal terms, judges which minima off the path are so reached. But where such a minimum seemed deep enough to raise the barrier, and its way in lay within about 30 kJ/mol of that top, ωB97M-V at 25 °C settles it for all methods. Every method's barrier is along the path that is lowest by ωB97M-V, which needn't be its own lowest. Rates are Eyring's, with no tunnelling or recrossing. The continuum is that of pure water at 25 °C at every temperature, which is a rough stand-in for a hot or concentrated bath, and its own entropy is counted in the energy. Bringing molecules together costs a gas's entropy here, so a barrier from the separate reactants probably grows too fast with temperature, by roughly 15 kJ/mol in 100 K, and these rates give no reliable activation energy."}, "known_errors": "These calculations missed their check against measurements, in every method. On 31 measured rates of molecules in water, ωB97M-V's barriers are 13 kJ/mol (17%) off on average, which is over a hundredfold in rate. It orders 49 of 53 clearly different pairs of molecules' rates rightly, but its differences are about as far off as the measured ones are large. Against 19 etch rates of Si, Ge and their compounds, each taken as one site's barrier, it's 27 kJ/mol (30%) off, and orders only 16 of 21 clear pairs rightly, so it doesn't predict selectivities. Its 22 activation energies are 30 kJ/mol (51%) too low on average. No molecule tested an oxidation, fluoride's attack on Si, or any bond of Si or Ge but Si–O, and nothing tested HfO₂, ZrO₂, a low-k film or any III–V compound but AlN. In our own tests, three new searches in place of the one, with an earlier and less thorough way of following them up, moved 102 barriers by 4 kJ/mol (6%) on average, 13 of them by over 10, and by at most 26. Converging and vibrating the structures again in a triple-zeta basis on every atom moved 21 smaller cases' barriers by 1.2 kJ/mol (1.4%) on average, and by at most 4. The forces leave out the grid's response. Adding it, on a finer grid, moved 34 structures' free energies by 0.3 kJ/mol on average (0.4% of a typical barrier), and by at most 3.", "separate_reactants": {"about": "The zero of every level is the cluster alone at 1 mol/L, and the etchant together with its waters at 1 mol/L, each in the continuum.", "cluster": {"centre": "Ge2", "centre's_charge": 1.36, "centre's_neighbours": [{"atoms": "Ge2–O5", "group": "O(Ge), which leaves", "length_ang": 1.791, "bond_order": 0.76, "charge": -0.95, "hydrogen_bonds_accepted": 0}, {"atoms": "Ge2–O1", "group": "OH", "length_ang": 1.803, "bond_order": 0.75, "charge": -0.88, "hydrogen_bonds_accepted": 0, "angle_from_the_leaving_atom": 104}, {"atoms": "Ge2–O3", "group": "OH", "length_ang": 1.807, "bond_order": 0.74, "charge": -0.89, "hydrogen_bonds_accepted": 0, "angle_from_the_leaving_atom": 107}, {"atoms": "Ge2–Ge4", "group": "GeH₃", "length_ang": 2.442, "bond_order": 0.89, "charge": 0.25, "angle_from_the_leaving_atom": 115}], "highest_filled_eV": -9.857, "lowest_empty_eV": 0.754}, "etchant_with_its_waters": {"molecules": "HF + 3 H₂O", "highest_filled_eV": -11.694}}, "mechanism": "associative: the centre takes a new group, and the bond breaks afterwards", "lowest_path_found": [{"point": "the reactants' complex", "molecules": "Ge₃H₈O₃ + HF + 3 H₂O", "free_energy_at_25_C_kJ_per_mol": {"ωB97M-V": 19.5, "PBE0-D3(BJ)": 15.2, "r²SCAN-D4": 14.1, "LC-ωPBE-D3(BJ)": 20.7, "ωB97M-V in C-PCM": 18.5}, "energy_without_thermal_terms_by_ωB97M-V_kJ_per_mol": -41.9, "centre": "Ge2", "centre's_charge": 1.33, "centre's_neighbours": [{"atoms": "Ge2–O5", "group": "O(Ge), which leaves", "length_ang": 1.806, "bond_order": 0.72, "charge": -0.91, "hydrogen_bonds_accepted": 1}, {"atoms": "Ge2–O1", "group": "OH", "length_ang": 1.785, "bond_order": 0.81, "charge": -0.9, "hydrogen_bonds_accepted": 0, "angle_from_the_leaving_atom": 108}, {"atoms": "Ge2–O3", "group": "OH", "length_ang": 1.821, "bond_order": 0.71, "charge": -0.84, "hydrogen_bonds_accepted": 1, "angle_from_the_leaving_atom": 103}, {"atoms": "Ge2–Ge4", "group": "GeH₃", "length_ang": 2.437, "bond_order": 0.91, "charge": 0.29, "angle_from_the_leaving_atom": 115}], "imaginary_modes_counted_as_real_per_cm": ["10i"]}, {"point": "saddle 1", "what": "Between the two ends of its descents, Ge2–F7 forms.", "unstable_mode_per_cm": "63i", "that_mode_mostly_changes": ["Ge2–F7"], "free_energy_at_25_C_kJ_per_mol": {"ωB97M-V": 54.6, "PBE0-D3(BJ)": 60.2, "r²SCAN-D4": 52.6, "LC-ωPBE-D3(BJ)": 58.1, "ωB97M-V in C-PCM": 59.2}, "energy_without_thermal_terms_by_ωB97M-V_kJ_per_mol": -4.6, "centre": "Ge2", "centre's_charge": 1.33, "centre's_neighbours": [{"atoms": "Ge2–O5", "group": "O(Ge), which leaves", "length_ang": 1.795, "bond_order": 0.76, "charge": -0.95, "hydrogen_bonds_accepted": 0}, {"atoms": "Ge2–O1", "group": "OH₂", "length_ang": 1.916, "bond_order": 0.52, "charge": -0.69, "hydrogen_bonds_accepted": 0, "angle_from_the_leaving_atom": 96}, {"atoms": "Ge2–O3", "group": "OH", "length_ang": 1.795, "bond_order": 0.77, "charge": -0.87, "hydrogen_bonds_accepted": 0, "angle_from_the_leaving_atom": 100}, {"atoms": "Ge2–Ge4", "group": "GeH₃", "length_ang": 2.427, "bond_order": 0.91, "charge": 0.32, "angle_from_the_leaving_atom": 109}, {"atoms": "Ge2–F7", "group": "F", "length_ang": 2.417, "bond_order": 0.15, "charge": -0.68, "hydrogen_bonds_accepted": 2, "angle_from_the_leaving_atom": 173}], "other_imaginary_modes_counted_as_real_per_cm": ["67i"]}, {"point": "intermediate 1", "what": "an adduct", "molecules": "Ge₃H₉O₃F + 3 H₂O", "free_energy_at_25_C_kJ_per_mol": {"ωB97M-V": 15.8, "PBE0-D3(BJ)": 25.1, "r²SCAN-D4": 17.0, "LC-ωPBE-D3(BJ)": 24.4, "ωB97M-V in C-PCM": 13.0}, "energy_without_thermal_terms_by_ωB97M-V_kJ_per_mol": -52.4, "centre": "Ge2", "centre's_charge": 1.35, "centre's_neighbours": [{"atoms": "Ge2–O5", "group": "O(Ge), which leaves", "length_ang": 1.812, "bond_order": 0.71, "charge": -0.89, "hydrogen_bonds_accepted": 2}, {"atoms": "Ge2–O1", "group": "OH", "length_ang": 1.802, "bond_order": 0.76, "charge": -0.87, "hydrogen_bonds_accepted": 0, "angle_from_the_leaving_atom": 111}, {"atoms": "Ge2–O3", "group": "OH₂", "length_ang": 2.371, "bond_order": 0.22, "charge": -0.76, "hydrogen_bonds_accepted": 0, "angle_from_the_leaving_atom": 85}, {"atoms": "Ge2–Ge4", "group": "GeH₃", "length_ang": 2.437, "bond_order": 0.9, "charge": 0.29, "angle_from_the_leaving_atom": 121}, {"atoms": "Ge2–F7", "group": "F", "length_ang": 1.844, "bond_order": 0.51, "charge": -0.63, "hydrogen_bonds_accepted": 0, "angle_from_the_leaving_atom": 95}]}, {"point": "saddle 2", "what": "Between the two ends of its descents, H23 moves from O1 to O9 and H25 moves from O9 to O10.", "unstable_mode_per_cm": "626i", "that_mode_mostly_changes": ["O10–H25", "O9–H25"], "free_energy_at_25_C_kJ_per_mol": {"ωB97M-V": 50.0, "PBE0-D3(BJ)": 47.5, "r²SCAN-D4": 33.6, "LC-ωPBE-D3(BJ)": 51.7, "ωB97M-V in C-PCM": 42.5}, "energy_without_thermal_terms_by_ωB97M-V_kJ_per_mol": -13.1, "note": "By ωB97M-V, with the thermal terms, it lies under a neighbouring minimum, and so is no barrier from that side.", "centre": "Ge2", "centre's_charge": 1.36, "centre's_neighbours": [{"atoms": "Ge2–O5", "group": "O(Ge), which leaves", "length_ang": 1.818, "bond_order": 0.7, "charge": -0.91, "hydrogen_bonds_accepted": 1}, {"atoms": "Ge2–O1", "group": "OH", "length_ang": 1.939, "bond_order": 0.52, "charge": -0.85, "hydrogen_bonds_accepted": 1, "angle_from_the_leaving_atom": 89}, {"atoms": "Ge2–O3", "group": "OH", "length_ang": 1.836, "bond_order": 0.69, "charge": -0.84, "hydrogen_bonds_accepted": 1, "angle_from_the_leaving_atom": 113}, {"atoms": "Ge2–Ge4", "group": "GeH₃", "length_ang": 2.437, "bond_order": 0.9, "charge": 0.25, "angle_from_the_leaving_atom": 123}, {"atoms": "Ge2–F7", "group": "F", "length_ang": 1.964, "bond_order": 0.39, "charge": -0.68, "hydrogen_bonds_accepted": 0, "angle_from_the_leaving_atom": 89}], "other_changing_bonds": [{"atoms": "O1–H23", "length_ang": 1.438, "bond_order": 0.24}, {"atoms": "O9–H23", "length_ang": 1.058, "bond_order": 0.6}, {"atoms": "O9–H25", "length_ang": 1.175, "bond_order": 0.46}, {"atoms": "O10–H25", "length_ang": 1.247, "bond_order": 0.39}]}, {"point": "intermediate 2", "what": "an adduct", "molecules": "Ge₃H₈O₃F⁻ + H₃O⁺ + 2 H₂O", "free_energy_at_25_C_kJ_per_mol": {"ωB97M-V": 51.1, "PBE0-D3(BJ)": 51.5, "r²SCAN-D4": 39.1, "LC-ωPBE-D3(BJ)": 54.9, "ωB97M-V in C-PCM": 44.8}, "energy_without_thermal_terms_by_ωB97M-V_kJ_per_mol": -21.1, "centre": "Ge2", "centre's_charge": 1.36, "centre's_neighbours": [{"atoms": "Ge2–O5", "group": "O(Ge), which leaves", "length_ang": 1.831, "bond_order": 0.68, "charge": -0.89, "hydrogen_bonds_accepted": 1}, {"atoms": "Ge2–O1", "group": "OH", "length_ang": 1.911, "bond_order": 0.56, "charge": -0.88, "hydrogen_bonds_accepted": 1, "angle_from_the_leaving_atom": 89}, {"atoms": "Ge2–O3", "group": "OH", "length_ang": 1.839, "bond_order": 0.68, "charge": -0.84, "hydrogen_bonds_accepted": 1, "angle_from_the_leaving_atom": 112}, {"atoms": "Ge2–Ge4", "group": "GeH₃", "length_ang": 2.437, "bond_order": 0.9, "charge": 0.25, "angle_from_the_leaving_atom": 122}, {"atoms": "Ge2–F7", "group": "F", "length_ang": 1.974, "bond_order": 0.38, "charge": -0.68, "hydrogen_bonds_accepted": 0, "angle_from_the_leaving_atom": 87}]}, {"point": "saddle 3", "what": "Between the two ends of its descents, H24 moves from O10 to O5.", "unstable_mode_per_cm": "540i", "that_mode_mostly_changes": ["O10–H24", "O5–H24"], "free_energy_at_25_C_kJ_per_mol": {"ωB97M-V": 44.2, "PBE0-D3(BJ)": 46.0, "r²SCAN-D4": 33.9, "LC-ωPBE-D3(BJ)": 48.3, "ωB97M-V in C-PCM": 37.2}, "energy_without_thermal_terms_by_ωB97M-V_kJ_per_mol": -18.1, "note": "By ωB97M-V, with the thermal terms, it lies under a neighbouring minimum, and so is no barrier from that side.", "centre": "Ge2", "centre's_charge": 1.36, "centre's_neighbours": [{"atoms": "Ge2–O5", "group": "OH(Ge), which leaves", "length_ang": 1.866, "bond_order": 0.6, "charge": -0.81, "hydrogen_bonds_accepted": 0}, {"atoms": "Ge2–O1", "group": "OH", "length_ang": 1.901, "bond_order": 0.58, "charge": -0.88, "hydrogen_bonds_accepted": 1, "angle_from_the_leaving_atom": 88}, {"atoms": "Ge2–O3", "group": "OH", "length_ang": 1.83, "bond_order": 0.7, "charge": -0.84, "hydrogen_bonds_accepted": 1, "angle_from_the_leaving_atom": 111}, {"atoms": "Ge2–Ge4", "group": "GeH₃", "length_ang": 2.437, "bond_order": 0.9, "charge": 0.26, "angle_from_the_leaving_atom": 121}, {"atoms": "Ge2–F7", "group": "F", "length_ang": 1.961, "bond_order": 0.39, "charge": -0.67, "hydrogen_bonds_accepted": 0, "angle_from_the_leaving_atom": 85}], "other_changing_bonds": [{"atoms": "O5–H24", "length_ang": 1.18, "bond_order": 0.45}, {"atoms": "O10–H24", "length_ang": 1.24, "bond_order": 0.39}]}, {"point": "intermediate 3", "what": "an adduct", "molecules": "Ge₃H₉O₃F + 3 H₂O", "free_energy_at_25_C_kJ_per_mol": {"ωB97M-V": 17.3, "PBE0-D3(BJ)": 25.2, "r²SCAN-D4": 18.1, "LC-ωPBE-D3(BJ)": 23.9, "ωB97M-V in C-PCM": 12.1}, "energy_without_thermal_terms_by_ωB97M-V_kJ_per_mol": -52.2, "centre": "Ge2", "centre's_charge": 1.36, "centre's_neighbours": [{"atoms": "Ge2–O5", "group": "OH(Ge), which leaves", "length_ang": 2.085, "bond_order": 0.36, "charge": -0.8, "hydrogen_bonds_accepted": 0}, {"atoms": "Ge2–O1", "group": "OH", "length_ang": 1.818, "bond_order": 0.72, "charge": -0.84, "hydrogen_bonds_accepted": 1, "angle_from_the_leaving_atom": 85}, {"atoms": "Ge2–O3", "group": "OH", "length_ang": 1.822, "bond_order": 0.7, "charge": -0.83, "hydrogen_bonds_accepted": 1, "angle_from_the_leaving_atom": 85}, {"atoms": "Ge2–Ge4", "group": "GeH₃", "length_ang": 2.436, "bond_order": 0.9, "charge": 0.28, "angle_from_the_leaving_atom": 93}, {"atoms": "Ge2–F7", "group": "F", "length_ang": 1.891, "bond_order": 0.47, "charge": -0.66, "hydrogen_bonds_accepted": 0, "angle_from_the_leaving_atom": 173}]}, {"point": "saddle 4", "what": "Between the two ends of its descents, Ge2–O5 breaks.", "unstable_mode_per_cm": "128i", "that_mode_mostly_changes": ["Ge2–O5"], "free_energy_at_25_C_kJ_per_mol": {"ωB97M-V": 19.5, "PBE0-D3(BJ)": 26.5, "r²SCAN-D4": 21.8, "LC-ωPBE-D3(BJ)": 25.6, "ωB97M-V in C-PCM": 15.8}, "energy_without_thermal_terms_by_ωB97M-V_kJ_per_mol": -43.1, "centre": "Ge2", "centre's_charge": 1.38, "centre's_neighbours": [{"atoms": "Ge2–O5", "group": "OH(Ge), which leaves", "length_ang": 2.634, "bond_order": 0.12, "charge": -0.82, "hydrogen_bonds_accepted": 1}, {"atoms": "Ge2–O1", "group": "OH", "length_ang": 1.8, "bond_order": 0.75, "charge": -0.87, "hydrogen_bonds_accepted": 0, "angle_from_the_leaving_atom": 78}, {"atoms": "Ge2–O3", "group": "OH", "length_ang": 1.797, "bond_order": 0.76, "charge": -0.85, "hydrogen_bonds_accepted": 1, "angle_from_the_leaving_atom": 82}, {"atoms": "Ge2–Ge4", "group": "GeH₃", "length_ang": 2.442, "bond_order": 0.9, "charge": 0.29, "angle_from_the_leaving_atom": 84}, {"atoms": "Ge2–F7", "group": "F", "length_ang": 1.828, "bond_order": 0.55, "charge": -0.62, "hydrogen_bonds_accepted": 0, "angle_from_the_leaving_atom": 176}], "other_imaginary_modes_counted_as_real_per_cm": ["15i"]}, {"point": "the products' complex", "molecules": "Ge₂H₅O₂F + GeH₄O + 3 H₂O", "free_energy_at_25_C_kJ_per_mol": {"ωB97M-V": 12.5, "PBE0-D3(BJ)": 12.5, "r²SCAN-D4": 9.7, "LC-ωPBE-D3(BJ)": 16.9, "ωB97M-V in C-PCM": 9.8}, "energy_without_thermal_terms_by_ωB97M-V_kJ_per_mol": -48.1, "centre": "Ge2", "centre's_charge": 1.38, "centre's_neighbours": [{"atoms": "Ge2–O5", "group": "OH(Ge), which leaves", "length_ang": 3.742, "bond_order": 0, "charge": -0.82, "hydrogen_bonds_accepted": 2}, {"atoms": "Ge2–O1", "group": "OH", "length_ang": 1.796, "bond_order": 0.76, "charge": -0.86, "hydrogen_bonds_accepted": 1}, {"atoms": "Ge2–O3", "group": "OH", "length_ang": 1.78, "bond_order": 0.83, "charge": -0.89, "hydrogen_bonds_accepted": 0}, {"atoms": "Ge2–Ge4", "group": "GeH₃", "length_ang": 2.434, "bond_order": 0.92, "charge": 0.3}, {"atoms": "Ge2–F7", "group": "F", "length_ang": 1.804, "bond_order": 0.58, "charge": -0.6, "hydrogen_bonds_accepted": 0}]}], "barrier": {"at_25_C_kJ_per_mol": {"ωB97M-V": 54.6, "PBE0-D3(BJ)": 60.2, "r²SCAN-D4": 52.6, "LC-ωPBE-D3(BJ)": 58.1, "ωB97M-V in C-PCM": 59.2}, "range_over_the_methods_kJ_per_mol": 7.6, "that_range_as_percent_of_ωB97M-V's_barrier": 14, "by_ωB97M-V_it_runs": "from the separate reactants to saddle 1", "its_parts_by_ωB97M-V_kJ_per_mol": {"energy_in_a_vacuum": 1.6, "the_continuum": -6.3, "zero_point_energy": 7.3, "thermal_enthalpy": 1.1, "minus_T_times_entropy": 50.8}, "the_same_rise_by_the_structures'_B3LYP-D4_kJ_per_mol": 54.4}, "rates": [{"celsius": 25, "barrier_by_ωB97M-V_kJ_per_mol": 54.6, "log10_of_the_rate_per_second_with_1_mol_per_L_of_etchant": {"ωB97M-V": 3.2, "PBE0-D3(BJ)": 2.2, "r²SCAN-D4": 3.6, "LC-ωPBE-D3(BJ)": 2.6, "ωB97M-V in C-PCM": 2.4}, "log10_of_the_dilute_rate_constant_from_the_separate_reactants_by_ωB97M-V_L_per_mol_s": 3.2}, {"celsius": 80, "barrier_by_ωB97M-V_kJ_per_mol": 64.8, "log10_of_the_rate_per_second_with_1_mol_per_L_of_etchant": {"ωB97M-V": 3.3, "PBE0-D3(BJ)": 2.5, "r²SCAN-D4": 3.6, "LC-ωPBE-D3(BJ)": 2.8, "ωB97M-V in C-PCM": 2.6}}], "another_path": {"mechanism": "associative: the centre takes a new group, and the bond breaks afterwards", "points": ["the reactants' complex", {"point": "saddle 5", "what": "Between the two ends of its descents, Ge2–F7 forms.", "unstable_mode_per_cm": "78i", "that_mode_mostly_changes": ["Ge2–F7"], "free_energy_at_25_C_kJ_per_mol": {"ωB97M-V": 59.2, "PBE0-D3(BJ)": 58.0, "r²SCAN-D4": 48.8, "LC-ωPBE-D3(BJ)": 60.7, "ωB97M-V in C-PCM": 61.1}, "energy_without_thermal_terms_by_ωB97M-V_kJ_per_mol": -9.8, "centre": "Ge2", "centre's_charge": 1.33, "centre's_neighbours": [{"atoms": "Ge2–O5", "group": "O(Ge), which leaves", "length_ang": 1.824, "bond_order": 0.68, "charge": -0.89, "hydrogen_bonds_accepted": 1}, {"atoms": "Ge2–O1", "group": "OH", "length_ang": 1.812, "bond_order": 0.73, "charge": -0.83, "hydrogen_bonds_accepted": 1, "angle_from_the_leaving_atom": 108}, {"atoms": "Ge2–O3", "group": "OH", "length_ang": 1.84, "bond_order": 0.68, "charge": -0.92, "hydrogen_bonds_accepted": 0, "angle_from_the_leaving_atom": 100}, {"atoms": "Ge2–Ge4", "group": "GeH₃", "length_ang": 2.429, "bond_order": 0.9, "charge": 0.28, "angle_from_the_leaving_atom": 117}, {"atoms": "Ge2–F7", "group": "F", "length_ang": 2.393, "bond_order": 0.17, "charge": -0.71, "hydrogen_bonds_accepted": 1, "angle_from_the_leaving_atom": 85}], "other_imaginary_modes_counted_as_real_per_cm": ["13i"]}, "intermediate 2", "saddle 3", "intermediate 3", "saddle 4", "the products' complex"], "barrier_at_25_C_kJ_per_mol": {"ωB97M-V": 59.2, "PBE0-D3(BJ)": 58.0, "r²SCAN-D4": 48.8, "LC-ωPBE-D3(BJ)": 60.7, "ωB97M-V in C-PCM": 61.1}}, "net_reaction": {"about": "That bond's reaction with the neutral reagent, between separate molecules in the continuum with no explicit water, each at 1 mol/L but for water, which is pure. Against eight measured equilibria, ωB97M-V's net reactions are 28 kJ/mol (109%) too favourable for the four in which HF replaces a borate's OH, and 6 (47%) off on average for the rest. Against the NBS tables (Wagman et al., J. Phys. Chem. Ref. Data 11, Suppl. 2, 1982), ωB97M-V in SMD hydrates a lone HF 14 kJ/mol (43%) too weakly, and a water 4 kJ/mol (16%) too strongly, which by itself makes the side with HF too high.", "smiles": "F + [OH][Ge]([OH])([GeH3])[O][GeH3] >> [OH][GeH3] + [OH][Ge]([OH])([F])[GeH3]", "free_energy_at_25_C_kJ_per_mol": {"ωB97M-V": -35.4, "PBE0-D3(BJ)": -32.5, "r²SCAN-D4": -36.4, "LC-ωPBE-D3(BJ)": -32.3, "CCSD(T)": -28.6, "ωB97M-V in C-PCM": -30.1}, "energy_without_thermal_terms_by_ωB97M-V_kJ_per_mol": -30.1}, "other_saddles_or_held_points": {"about": "These are the structures' own B3LYP-D4 energies, with no thermal terms, above the reactants' complex. None is on the paths above.", "list": [{"between": ["intermediate 3", "intermediate 1"], "is_a_saddle": true, "energy_kJ_per_mol": 38.9, "changing_bonds_ang": ["O–H 1.27", "O–H 1.50", "O–H 1.04", "O–H 1.15"]}, {"between": ["the reactants' complex", "intermediate 3"], "is_a_saddle": true, "energy_kJ_per_mol": 40.1, "changing_bonds_ang": ["Ge–F 2.56", "O–H 1.06", "O–H 1.44"]}]}, "starts_in_the_search": 9702, "series": ["Ge–OGeH₃, with GeH₃ or OH on the centre, in which what changes is the number of OH groups on the centre", "Ge(GeH₃)(OH)₂–OGeH₃ with each etchant"], "structures_ang": {"the separate cluster": ["O -1.070 2.349 0.867", "Ge -0.307 0.720 0.735", "O -0.500 0.260 2.472", "Ge 1.981 0.668 -0.117", "O -1.492 -0.248 -0.196", "Ge -1.241 -1.731 -1.219", "H -1.032 2.835 0.029", "H -0.035 -0.566 2.680", "H 2.518 -0.761 0.043", "H 2.806 1.661 0.714", "H 1.949 1.080 -1.596", "H -1.263 -2.951 -0.283", "H 0.112 -1.588 -1.937", "H -2.427 -1.726 -2.193"], "the reactants' complex": ["O 1.198 1.246 1.099", "Ge 1.284 0.311 -0.418", "O 1.577 -1.388 0.166", "Ge 2.977 1.189 -1.935", "O -0.381 0.210 -1.113", "Ge -1.177 1.330 -2.323", "F -3.099 0.510 1.744", "O -0.270 -2.266 1.946", "O -0.561 0.309 2.978", "O -2.172 -1.174 0.317", "H 0.533 0.905 1.755", "H 1.716 -2.011 -0.566", "H 2.498 2.561 -2.428", "H 4.292 1.307 -1.153", "H 3.110 0.200 -3.101", "H -1.102 2.756 -1.758", "H -0.405 1.190 -3.644", "H -2.611 0.796 -2.408", "H -1.516 -0.687 -0.257", "H 0.475 -2.062 1.326", "H -0.109 -3.155 2.296", "H -1.465 0.519 2.671", "H -0.469 -0.651 2.789", "H -2.722 -0.227 1.107", "H -1.601 -1.720 0.911"], "saddle 1": ["O -0.023 1.358 0.015", "Ge -0.413 -0.519 0.015", "O -1.595 -0.733 -1.319", "Ge 1.463 -1.959 0.562", "O -1.526 -0.469 1.422", "Ge -3.150 0.328 1.576", "F 0.951 -0.359 -1.974", "O 1.617 -2.450 -3.407", "O 2.057 1.849 -1.415", "O -0.277 2.598 2.270", "H -0.114 1.828 0.916", "H 1.370 -1.661 -2.858", "H 1.265 -2.462 2.002", "H 1.459 -3.127 -0.432", "H 2.736 -1.114 0.442", "H -3.286 0.643 3.074", "H -4.211 -0.681 1.104", "H -3.158 1.603 0.716", "H -1.085 -0.724 -2.148", "H 2.897 1.726 -0.945", "H 1.707 -3.168 -2.763", "H 1.814 0.949 -1.780", "H 0.830 1.660 -0.459", "H -1.201 2.884 2.365", "H -0.128 2.000 3.020"], "intermediate 1": ["O -1.383 0.461 2.492", "Ge -0.983 0.877 0.786", "O -1.027 -1.483 0.567", "Ge -2.558 0.948 -1.072", "O 0.797 0.702 0.489", "Ge 2.029 2.030 0.806", "F -0.891 2.674 1.188", "O 1.286 -0.310 -2.038", "O 1.609 -1.781 1.392", "O -0.757 -2.118 -2.062", "H -1.582 -0.485 2.571", "H -0.180 -1.812 0.948", "H -1.732 0.965 -2.365", "H -3.460 -0.290 -1.002", "H -3.370 2.243 -0.922", "H 1.747 3.183 -0.165", "H 3.354 1.318 0.497", "H 1.918 2.442 2.279", "H -0.994 -1.768 -0.384", "H 1.136 0.045 -1.129", "H 2.168 -0.711 -2.007", "H 1.482 -0.839 1.132", "H 1.775 -1.757 2.347", "H -0.414 -3.014 -2.192", "H 0.029 -1.522 -2.156"], "saddle 2": ["O 1.825 -0.084 0.136", "Ge 0.142 -0.850 0.719", "O 0.072 -1.867 -0.808", "Ge 0.895 -1.693 2.879", "O -0.632 0.782 0.515", "Ge -2.208 1.265 1.298", "F -1.631 -1.584 1.137", "O -0.444 -0.578 -3.161", "O 2.110 1.688 -1.591", "O -0.279 1.767 -1.911", "H 2.528 -0.751 0.128", "H -1.318 -0.874 -3.456", "H 0.564 -3.193 2.982", "H 0.138 -0.934 3.985", "H 2.410 -1.486 3.063", "H -3.378 0.672 0.497", "H -2.181 2.800 1.181", "H -2.194 0.809 2.763", "H -0.692 -2.462 -0.727", "H -0.437 0.961 -2.484", "H -0.261 -1.088 -2.329", "H 2.445 2.499 -1.174", "H 2.066 0.940 -0.844", "H -0.505 1.442 -0.986", "H 0.963 1.818 -1.812"], "intermediate 2": ["O 1.703 -0.170 0.046", "Ge 0.060 -0.907 0.687", "O -0.075 -1.962 -0.813", "Ge 0.801 -1.691 2.872", "O -0.731 0.727 0.450", "Ge -2.308 1.225 1.235", "F -1.728 -1.599 1.156", "O -0.440 -0.547 -3.083", "O 2.216 1.895 -1.489", "O -0.307 1.697 -1.844", "H 2.415 -0.823 0.113", "H 0.307 -0.699 -3.683", "H 0.447 -3.181 3.030", "H 0.061 -0.882 3.954", "H 2.320 -1.502 3.045", "H -3.479 0.600 0.465", "H -2.285 2.755 1.065", "H -2.261 0.817 2.712", "H -0.873 -2.509 -0.720", "H -0.370 0.855 -2.430", "H -0.268 -1.125 -2.290", "H 2.497 2.650 -0.949", "H 2.125 1.120 -0.854", "H -0.522 1.342 -0.886", "H 0.695 1.913 -1.790"], "saddle 3": ["O 1.639 -0.274 -0.166", "Ge 0.089 -0.907 0.734", "O -0.292 -2.041 -0.651", "Ge 1.050 -1.507 2.891", "O -0.684 0.768 0.449", "Ge -2.153 1.421 1.376", "F -1.660 -1.402 1.471", "O -0.789 -0.692 -2.980", "O 2.184 1.918 -1.569", "O -0.453 1.662 -1.787", "H 2.372 -0.896 -0.046", "H -0.581 -1.237 -2.178", "H 0.614 -2.937 3.256", "H 0.506 -0.521 3.941", "H 2.586 -1.422 2.844", "H -3.415 0.767 0.808", "H -2.076 2.918 1.042", "H -1.890 1.128 2.853", "H -1.107 -2.524 -0.438", "H -0.582 0.841 -2.346", "H -0.104 -0.919 -3.627", "H 2.705 1.676 -2.350", "H 2.088 1.076 -1.040", "H -0.566 1.224 -0.632", "H 0.520 1.878 -1.855"], "intermediate 3": ["O -0.736 -1.893 0.122", "Ge 0.677 -1.008 0.847", "O 0.179 0.445 1.827", "Ge 3.005 -1.520 0.342", "O 0.486 0.269 -0.789", "Ge 1.225 1.962 -0.913", "F 0.619 -2.106 2.386", "O -2.136 1.769 1.221", "O -1.607 0.188 -2.414", "O -3.070 -0.429 -0.203", "H -0.908 -2.689 0.651", "H 0.203 0.222 2.772", "H 3.860 -0.992 1.506", "H 3.128 -3.050 0.250", "H 3.423 -0.860 -0.979", "H 1.568 2.133 -2.397", "H 0.162 2.952 -0.424", "H 2.451 1.875 -0.003", "H -2.307 -1.021 -0.006", "H -1.889 2.477 0.607", "H -1.279 1.325 1.442", "H -1.607 -0.567 -3.022", "H -0.303 0.159 -1.403", "H -2.288 -0.031 -1.726", "H -2.855 0.389 0.304"], "saddle 4": ["O -2.182 0.848 -1.241", "Ge -0.423 0.632 -1.558", "O -0.151 -1.129 -1.793", "Ge 1.360 2.067 -0.704", "O -0.639 -0.115 0.959", "Ge -1.546 1.012 2.078", "F -0.389 1.081 -3.329", "O 1.880 -0.839 1.625", "O 2.345 -1.853 -0.872", "O -1.639 -2.454 0.108", "H 0.273 -0.344 1.280", "H -0.721 -1.686 -1.206", "H 1.213 2.262 0.805", "H 1.237 3.398 -1.460", "H 2.674 1.357 -1.059", "H -2.981 0.472 2.100", "H -0.855 0.923 3.448", "H -1.467 2.423 1.481", "H 1.894 -1.575 2.254", "H 3.003 -1.326 -1.349", "H 2.126 -1.239 0.752", "H 1.477 -1.602 -1.274", "H -2.500 1.699 -1.583", "H -2.593 -2.390 -0.047", "H -1.397 -1.619 0.584"], "the products' complex": ["O 1.399 1.236 -0.481", "Ge 0.887 1.218 1.241", "O 0.338 -0.416 1.684", "Ge 2.397 2.254 2.844", "O -0.935 -1.631 -0.363", "Ge -1.744 -3.244 -0.072", "F -0.629 2.189 1.132", "O -0.573 2.129 -2.180", "O 1.455 -1.234 -1.565", "O -2.468 0.296 -1.458", "H 1.499 0.318 -0.860", "H -0.153 -0.872 0.946", "H 3.673 1.405 2.870", "H 1.687 2.257 4.203", "H 2.673 3.677 2.343", "H -2.263 -3.757 -1.425", "H -2.884 -3.019 0.934", "H -0.614 -4.109 0.496", "H -0.254 1.995 -3.085", "H -1.813 0.985 -1.739", "H 0.180 1.859 -1.598", "H 2.111 -1.820 -1.159", "H 0.587 -1.500 -1.165", "H -3.015 0.729 -0.785", "H -1.541 -0.945 -0.757"], "saddle 5": ["O 1.661 0.641 -1.058", "Ge 0.582 -0.795 -0.829", "O 0.221 -0.906 -2.630", "Ge 1.352 -2.955 -0.029", "O -1.029 -0.198 -0.216", "Ge -2.398 -1.246 0.403", "F 1.384 -0.287 1.367", "O 0.600 1.882 2.361", "O 0.475 3.047 -1.469", "O -1.033 2.243 0.467", "H 2.043 0.803 -0.176", "H -0.293 -1.700 -2.838", "H 1.078 -4.017 -1.112", "H 0.582 -3.300 1.254", "H 2.860 -2.859 0.243", "H -2.359 -2.549 -0.409", "H -2.146 -1.487 1.899", "H -3.655 -0.408 0.142", "H 0.933 0.978 2.028", "H 0.174 1.718 3.216", "H -0.397 2.192 1.292", "H 0.017 3.098 -2.323", "H 0.950 2.175 -1.470", "H -0.500 2.680 -0.287", "H -1.104 1.252 0.175"]}, "run_times": ["search by a learned potential (OrbMol-v2) plus a model of solvation (25 atoms): 710 s on 32 vCPUs (Intel Xeon).", "convergence of saddles, with the descents to their ends, by B3LYP-D4 in C-PCM water, in PySCF, 7 runs (25 atoms): 629 to 1,124 s each on 8 vCPUs (AMD EPYC, Intel Xeon).", "relaxation of the lowest candidates by B3LYP-D4 in C-PCM water, in PySCF, 6 runs (14 to 25 atoms): 228 to 685 s each on 8 vCPUs (AMD EPYC, Intel Xeon).", "vibrations by B3LYP-D4 in C-PCM water, in PySCF, 11 runs (14 to 25 atoms): 234 to 1,367 s each on 16 vCPUs (AMD EPYC).", "def2-TZVPD single points in PySCF, in four functionals in SMD water, and in ωB97M-V also in C-PCM and a vacuum, 17 runs (2 to 25 atoms): 11 to 1,368 s each on 4 vCPUs (AMD EPYC, Intel Xeon).", "search by a learned potential (OrbMol-v2) plus a model of solvation, 2 runs (11 to 14 atoms): 93 to 238 s each on 16 vCPUs (AMD EPYC, Intel Xeon).", "relaxation of the lowest candidates by B3LYP-D4 in C-PCM water, in PySCF, 4 runs (2 to 11 atoms): 12 to 233 s each on 4 vCPUs (AMD EPYC).", "vibrations by B3LYP-D4 in C-PCM water, in PySCF, 4 runs (2 to 11 atoms): 7 to 180 s each on 4 vCPUs (AMD EPYC).", "search by a learned potential (OrbMol-v2) plus a model of solvation, 3 runs (2 to 10 atoms): 11 to 206 s each on 4 vCPUs (AMD EPYC)."]}